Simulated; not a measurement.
{"formula": "C16H19BrN2O", "space_group": "P-1", "property": "orbital make-up of the electronic states", "method": {"name": "r²SCAN+rVV10, with Löwdin's projections of the states", "program": "our DFT code", "known_error": "In our tests on 61 crystals, our DFT code and VASP agreed within 0.05 eV on a centre and 1 point on a share nine times in ten, but another choice of orbitals often changes a share by 10 to 60% of itself, and typically moves a centre by 0.1 eV, or by 0.3 for an early metal's d and 0.7 for a metal's p."}, "notes": ["Our DFT code projects the states on free atoms' orbitals, made orthogonal by Löwdin's method, and our own script averages over energy, so counts and shares are approximate.", "A shell's centre is the mean energy of the middle 80% of its filled states, over all its element's atoms, and its marks are the means around their 10% and 90% points. Its count includes its share of the bonds, so a formally empty shell has one too.", "Energies are from the valence-band top, and states are counted down to −12 eV. A shell may have gaps between its marks, so its centre is a mean and needn't be a level. Weight in a distant band can pull a mark far out, and the centre too.", "The shares of the highest filled and the lowest empty state are means over any states that are degenerate with them. Those within 0.3 eV can differ, since a flatter band nearby can outweigh that state.", "The rest of the states lies in shells that aren't named, such as most elements' outer s, or in no orbital, as between the atoms.", "These states are calculated without spin–orbit coupling, which would split Br 4p.", "The remaining notes are on the crystal's structure and ground state.", "In a crystal of molecules, the gap in r²SCAN+rVV10 was typically 35 to 45% narrower than by G₀W₀ in our tests."], "caution": "Some of these results are doubtful; see the notes after them.", "values": {"filled_shells": {"C 2p": {"electrons_per_atom": 2.8, "centre_eV": -5.06, "lower_mark_eV": -9.0, "upper_mark_eV": -1.7}, "H 1s": {"electrons_per_atom": 0.7, "centre_eV": -5.31, "lower_mark_eV": -9.4, "upper_mark_eV": -2.6}, "O 2p": {"electrons_per_atom": 4.7, "centre_eV": -2.98, "lower_mark_eV": -6.5, "upper_mark_eV": -0.5}, "N 2p": {"electrons_per_atom": 3.1, "centre_eV": -5.27, "lower_mark_eV": -10.1, "upper_mark_eV": -0.6}, "Br 4p": {"electrons_per_atom": 5.0, "centre_eV": -3.3, "lower_mark_eV": -6.5, "upper_mark_eV": -1.8}}, "shares_within_0.3_eV_of_the_valence_band_top_percent": {"C 2p": 67, "N 2p": 12, "O 2p": 12, "Br 4p": 6, "H 1s": 2, "the rest": 1}, "shares_within_0.3_eV_of_the_conduction_band_bottom_percent": {"C 2p": 86, "N 2p": 3, "Br 4p": 2, "H 1s": 1, "the rest": 7}, "shares_of_the_highest_filled_state_percent": {"C 2p": 67, "N 2p": 11, "O 2p": 10, "Br 4p": 10, "H 1s": 2, "the rest": 1}, "shares_of_the_lowest_empty_state_percent": {"C 2p": 85, "N 2p": 3, "Br 4p": 2, "H 1s": 2, "O 2p": 1, "the rest": 7}}, "structure": {"cell": {"a": 6.758, "b": 10.378, "c": 10.643, "alpha": 108.13, "beta": 98.04, "gamma": 100.89}, "sites": [["C", "2i", 0.034, 0.0622, 0.3363], ["C", "2i", 0.0573, 0.647, 0.6614], ["C", "2i", 0.1774, 0.9037, 0.6792], ["C", "2i", 0.1861, 0.7941, 0.7472], ["C", "2i", 0.1889, 0.1543, 0.4675], ["C", "2i", 0.1843, 0.3085, 0.5101], ["C", "2i", 0.2265, 0.3713, 0.8543], ["C", "2i", 0.2606, 0.3409, 0.0826], ["C", "2i", 0.2693, 0.5552, 0.0814], ["C", "2i", 0.2741, 0.675, 0.0477], ["C", "2i", 0.2819, 0.4207, 0.2158], ["C", "2i", 0.2895, 0.5596, 0.2174], ["C", "2i", 0.3047, 0.8007, 0.1532], ["C", "2i", 0.3147, 0.375, 0.3348], ["C", "2i", 0.322, 0.6879, 0.322], ["C", "2i", 0.3305, 0.8073, 0.2886], ["H", "2i", 0.0162, 0.9528, 0.3278], ["H", "2i", 0.053, 0.5782, 0.7209], ["H", "2i", 0.0564, 0.3255, 0.5604], ["H", "2i", 0.1, 0.0714, 0.2503], ["H", "2i", 0.1293, 0.6035, 0.5774], ["H", "2i", 0.1328, 0.8287, 0.8423], ["H", "2i", 0.0632, 0.3386, 0.8055], ["H", "2i", 0.1591, 0.1179, 0.5507], ["H", "2i", 0.3044, 0.4562, 0.8252], ["H", "2i", 0.2207, 0.8691, 0.5806], ["H", "2i", 0.2578, 0.6715, 0.9439], ["H", "2i", 0.2951, 0.999, 0.7408], ["H", "2i", 0.3105, 0.8962, 0.1306], ["H", "2i", 0.327, 0.3747, 0.5805], ["H", "2i", 0.344, 0.1453, 0.4552], ["H", "2i", 0.3449, 0.7864, 0.772], ["H", "2i", 0.3457, 0.6924, 0.4265], ["H", "2i", 0.2976, 0.2841, 0.8213], ["H", "2i", 0.3581, 0.9081, 0.3681], ["O", "2i", 0.4843, 0.3578, 0.3763], ["N", "2i", 0.1547, 0.3572, 0.3957], ["N", "2i", 0.2539, 0.4198, 0.0001], ["Br", "2i", 0.2339, 0.1486, 0.0119]], "relaxed_in": "r²SCAN+rVV10", "starting_structure": "a measured one from the Crystallography Open Database"}, "ground_state": {"method": "r²SCAN+rVV10", "program": "our DFT code", "energy_above_hull_meV_per_atom": 181, "magnetic_order": "none"}, "notes_on_the_results": {"notes": ["What a shell has below the lowest energy that is counted, as in the 2s bands of N, O and F, is left out, so its count can be short. That limit may run through a band here, so the marks and centres of N 2p may depend on it.", "The remaining notes are on the crystal's structure and ground state.", "Its volume ends 8% smaller than in the measured structure from which it began. The calculation leaves out thermal and zero-point expansion."]}, "run_times": {"this_property": ["Our DFT code, r²SCAN+rVV10 single point with density of states (78 atoms, 36 k-points, 324-point k-mesh for the density of states): 2.7 min on 16 vCPUs (AMD EPYC)."]}}